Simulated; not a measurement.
{"formula": "HgIn2Te4", "space_group": "I-4", "property": "relaxed structure and ground state", "method": {"name": "r²SCAN0", "program": "dft", "in_general": "The crystal is relaxed with density functional theory in a plane-wave PAW code, using r²SCAN0, a hybrid of r²SCAN with a quarter of exact exchange, with spin. DFT starts from a learned potential's guess (PET-MAD or PET-OMat) where that lies near the starting structure, and from the starting structure too where the guess goes far. A few collinear magnetic orders are tried wherever a moment survives, and the relaxation keeps the starting symmetry unless such an order lowers it. All this is at 0 K, for perfectly ordered crystals, without zero-point energy, spin–orbit coupling, a Hubbard U or long-range dispersion forces. Here r²SCAN relaxes each crystal first and searches its magnetic orders. r²SCAN0 then relaxes it again on a coarser k-mesh, and its energy is corrected to the usual mesh by the change that r²SCAN shows between the two. In HSE06, where we tested it, that leaves an error of about 2 meV per atom in an insulator, and up to 20 in a metal. Where both functionals give a crystal no moments and a gap of over 0.15 eV, and r²SCAN shows that the coarser mesh displaces its structure, that is corrected in the same way.", "caveats": ["Spin–orbit coupling, which is left out, may narrow this gap. In our tests on 257 tellurides, pooled over methods from PBE and r²SCAN to hybrids and G₀W₀, it took 0.2 eV off the gap in the median, and up to 0.6.", "Two orderings of Hg and In have been reported. This is the one in I-4, and the one in I-42m is calculated apart."]}, "values": {"volume_Å3_per_atom": 35.68, "density_g_per_cm3": 6.25, "formation_energy_eV_per_atom": -0.507, "band_gap_eV": 2.17, "least_direct_gap_eV": 2.17, "magnetic_order": "none"}, "structure": {"cell": {"a": 6.326, "c": 12.484}, "sites": [["Hg", "2a", 0, 0, 0], ["In", "2b", 0, 0, 0.5], ["In", "2c", 0, 0.5, 0.25], ["Te", "8g", 0.2279, 0.2666, 0.636]], "relaxed_in": "r²SCAN0", "starting_structure": "a measured one from the Crystallography Open Database", "before_relaxation": {"space_group": "I-4", "cell": {"a": 6.186, "c": 12.37}, "sites": [["Hg", "2a", 0, 0, 0], ["In", "2b", 0, 0, 0.5], ["In", "2c", 0, 0.5, 0.25], ["Te", "8g", 0.23, 0.27, 0.635]]}}, "measured": ["Measured at an unlisted temperature: a = 6.186 Å and c = 12.370 Å (Hahn et al., Zeitschrift für anorganische und allgemeine Chemie 279, 241, 1955; COD 1537380). The relaxed volume is 5.5% larger. In the measured cell, the relaxed fractional coordinates put every atom within 0.03 Å of its measured place."], "notes_on_the_results": {"notes": ["Relaxed HgIn₂Te₄: space group I-4, 7 atoms in the primitive cell, 35.68 Å³ per atom, 6.25 g/cm³", "Neighbours: Hg has 4 Te at 2.83 Å [HgTe₄ tetrahedron]. In1 has 4 Te at 2.79 Å [InTe₄ tetrahedron, angles 105 to 112°]. In2 has 4 Te at 2.80 Å [InTe₄ tetrahedron, angles 105 to 119°]. Te has 2 In at 2.79 and 2.80 Å and 1 Hg at 2.83 Å.", "Formation energy: −0.507 eV per atom, from bcc Hg (space group Im-3m; r²SCAN0 puts this form 18 meV per atom lower than α-Hg), tetragonal In (space group I4/mmm) and trigonal Te (space group P3_121).", "Magnetism: no moments.", "r²SCAN had relaxed the crystal to 36.26 Å³ per atom.", "Band gap (r²SCAN0): 2.17 eV, direct, at Γ. Spin–orbit coupling, which is left out, may narrow this gap. In our tests on 257 tellurides, pooled over methods from PBE and r²SCAN to hybrids and G₀W₀, it took 0.2 eV off the gap in the median, and up to 0.6. On this structure r²SCAN's gap is 1.04 eV, and direct."]}, "run_times": {"this_calculation": ["r²SCAN single point, 4 runs (7 atoms): from 12 s (32 k-points) to 30 s (6×6×6 k-mesh) on 4 vCPUs, summing to 82 s.", "r²SCAN relaxation, 2 runs (7 atoms): 13 s (144 k-points, 2 steps) and 25 s (75 k-points, 6 steps) on 4 vCPUs.", "r²SCAN0 relaxation (7 atoms, 32 k-points, 5 steps): 48 s on 16 vCPUs (AMD EPYC).", "r²SCAN single point with band energies, 2 runs (7 atoms, 36 k-points): 8 s (bands at 3 k-points) and 24 s (bands at 49 k-points) on 4 vCPUs (AMD EPYC).", "r²SCAN0 single point with band energies (7 atoms, 75 k-points, bands at 4 k-points): 46 s on 16 vCPUs (AMD EPYC).", "Together these used 35 vCPU-minutes."]}}